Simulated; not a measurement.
{"formula": "Rb2AgLuF6", "space_group": "I4/m", "property": "band gap", "method": {"name": "HSE06, without phonons or spin–orbit coupling, but for the values that name the coupling", "program": "dft"}, "notes": ["Coordinates of k are in the reciprocal axes of the conventional cell."], "values": {"band_gap_eV": 4.93, "gap_type": "indirect", "valence_top_at": "zone-boundary point k = (0.5, 0, 0.5)", "conduction_bottom_at": "Γ", "least_direct_gap_eV": 5.19, "least_direct_gap_at": "Γ", "band_gap_with_spin_orbit_eV": 4.86}, "structure": {"cell": {"a": 6.278, "c": 9.173}, "sites": [["Rb", "4d", 0, 0.5, 0.25], ["Ag", "2a", 0, 0, 0], ["Lu", "2b", 0, 0, 0.5], ["F", "4e", 0, 0, 0.2682], ["F", "8h", 0.2121, 0.3226, 0]], "relaxed_in": "r²SCAN", "starting_structure": "a calculated one, made by putting other elements into a structure from the Materials Project or the Crystallography Open Database and relaxing it with the learned potential PET-OMat"}, "ground_state": {"method": "r²SCAN", "program": "dft", "energy_above_hull_meV_per_atom": 24, "band_gap_eV": 3.46, "magnetic_order": "none"}, "notes_on_the_results": {"notes": ["The gap with spin–orbit coupling is HSE06's, less the 0.07 eV that the coupling takes from the gap in r²SCAN on this structure."], "on_the_method": {"known_error": "In our tests on ten ionic halides to which it gave 4 to 6 eV, HSE06 was 1.1 to 2.6 eV narrower than the measured band gap."}}, "run_times": {"this_property": ["HSE06 single point with band energies (10 atoms, 3×3×3 k-mesh, bands at 4 k-points): 7 s on 16 vCPUs (AMD EPYC).", "r²SCAN+SOC single point with band energies (10 atoms, 4×4×4 k-mesh, with a search for the band edges over many further k-points): 5 s on 16 vCPUs (AMD EPYC).", "Together these used 3.2 vCPU-minutes.", "Of these, the runs added for a study of the band edges with spin–orbit coupling (methods run: r²SCAN+SOC) used 80 vCPU-seconds.", "A calculation may also rest on runs that weren't added for it."]}}